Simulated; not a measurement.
{"formula": "C7H5ClN4", "space_group": "P-1", "property": "band gap", "method": {"name": "HSE06, without phonons or spin–orbit coupling, but for the values that name the coupling", "program": "dft", "known_error": ""}, "notes": ["HSE06's band edges were sought on its k-mesh, at points where the ground state's bands lie at or near their edges, and where its own levels pointed to a narrower gap. So a place that symmetry doesn't fix is usually taken from those bands, and is only rough.", "Coordinates of k are in the reciprocal axes of the conventional cell."], "structure": {"cell": {"a": 5.614, "b": 6.177, "c": 11.011, "alpha": 81.87, "beta": 77.72, "gamma": 86.98}, "sites": [["C", "2i", 0.0234, 0.2549, 0.4631], ["C", "2i", 0.1106, 0.2766, 0.3359], ["C", "2i", 0.1164, 0.8088, 0.1544], ["C", "2i", 0.1192, 0.2051, 0.8692], ["C", "2i", 0.1979, 0.2425, 0.5378], ["C", "2i", 0.2716, 0.2246, 0.753], ["C", "2i", 0.3633, 0.2838, 0.2952], ["H", "2i", 0.0115, 0.711, 0.7289], ["H", "2i", 0.1697, 0.7515, 0.4957], ["H", "2i", 0.1696, 0.2024, 0.9585], ["H", "2i", 0.2885, 0.8272, 0.0882], ["H", "2i", 0.4668, 0.2379, 0.7224], ["N", "2i", 0.1132, 0.7972, 0.2758], ["N", "2i", 0.1262, 0.2227, 0.6684], ["N", "2i", 0.4361, 0.2502, 0.493], ["N", "2i", 0.4799, 0.729, 0.6305], ["Cl", "2i", 0.4888, 0.3149, 0.1361]], "relaxed_in": "r²SCAN+rVV10", "starting_structure": "a measured one from the Crystallography Open Database"}, "values": {"band_gap_eV": 3.95, "gap_type": "indirect", "valence_top_at": "Γ", "conduction_bottom_at": "zone-boundary point k = (0.5, 0, 0)", "least_direct_gap_eV": 4.12, "least_direct_gap_at": "near k = (0.31, 0.12, 0.21)", "band_gap_with_spin_orbit_eV": 3.95}, "ground_state": {"method": "r²SCAN+rVV10", "program": "dft", "energy_above_hull_meV_per_atom": 396, "band_gap_eV": 3.1, "magnetic_order": "none"}, "notes_on_the_results": {"notes": ["Spin–orbit coupling doesn't change the gap in r²SCAN on this structure, and so is taken not to change HSE06's.", "The remaining notes are on the crystal's structure and ground state.", "Its volume ends 8% smaller than in the measured structure from which it began. The calculation leaves out thermal and zero-point expansion."]}, "run_times": {"this_property": ["HSE06 single point with band energies (34 atoms, 18 k-points, bands at 9 k-points): 20 s on 16 vCPUs (AMD EPYC).", "r²SCAN single point, 2 runs (34 atoms): 5 s (24 k-points) and 10 s (108 k-points) on 16 vCPUs (AMD EPYC).", "r²SCAN single point with band energies, 3 runs (34 atoms, 24 k-points): from 5 s (bands at 45 k-points) to 13 s (bands at 107 k-points) on 16 vCPUs (AMD EPYC), summing to 24 s.", "r²SCAN+SOC single point with band energies (34 atoms, 24 k-points, with a search for the band edges over many further k-points): 13 s on 16 vCPUs (AMD EPYC).", "Together these used 19 vCPU-minutes.", "Of these, the runs added for a study of the band edges with spin–orbit coupling (methods run: r²SCAN, r²SCAN+SOC) used 14 vCPU-minutes.", "A calculation may also rest on runs that weren't added for it."]}}